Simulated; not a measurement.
{"formula": "YCoC", "space_group": "P4_2/mmc", "property": "Raman spectrum", "method": {"name": "harmonic modes at Γ, from force constants by displacements in r²SCAN", "program": "The DFT code, with our own scripts for the modes and their symmetries", "known_error": "In our tests on 8 metals, half of 23 measured Raman lines were met within 2.1%, but three were 13 to 15% off."}, "notes": ["The lines' areas aren't calculated.", "Scattering by magnons is left out.", "The k-points can move a metal's low modes far: in our tests a denser mesh raised one by half in one metal, and made a large imaginary one real in another.", "The remaining notes are on the crystal's structure and ground state.", "r²SCAN can give a metal moments that are too large, or that the real one lacks, and can choose the wrong order."], "caution": "Some of these results are doubtful; see the notes after them.", "structure": {"cell": {"a": 3.632, "c": 6.946}, "sites": [["Y", "2e", 0, 0, 0.25], ["Co", "2b", 0.5, 0.5, 0], ["C", "2c", 0, 0.5, 0]], "relaxed_in": "r²SCAN", "starting_structure": "a calculated one from the Materials Project"}, "values": {"lines_allowed_by_symmetry": 2, "strongest_line_cm-1": null, "strongest_line_percent_of_area": null, "strongest_line_efficiency_1e-9_per_cm_per_sr": null, "total_efficiency_1e-9_per_cm_per_sr": null, "lines": [{"frequency_cm-1": 139, "symmetry": "Eg", "kinetic_energy_and_motion": "Y 100%"}, {"frequency_cm-1": 233, "symmetry": "B1g", "kinetic_energy_and_motion": "Y 100%"}], "optical_modes_by_where_symmetry_allows_them": {"Raman": "B1g + Eg", "infrared": "2A2u + 4Eu", "neither Raman nor infrared": "2B2u"}}, "ground_state": {"method": "r²SCAN", "program": "dft", "energy_above_hull_meV_per_atom": 0, "magnetic_order": "antiferromagnetic"}, "notes_on_the_results": {"notes": ["In r²SCAN the crystal has no gap, so any laser would be in resonance.", "A separate calculation of its harmonic spectrum, by frozen waves, found no imaginary mode at its own wavevectors."]}, "run_times": {"this_property": ["r²SCAN finite-difference Γ-point phonons with their ground state (24 atoms, 245 k-points, spin-polarised): 45 min on 16 vCPUs (AMD EPYC)."]}}